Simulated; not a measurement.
{"formula": "ZrPd15In4", "space_group": "P4/mmm", "property": "plasma frequency and Fermi velocity", "method": {"name": "r²SCAN", "program": "The DFT code and BoltzTraP2 26.3.1", "known_error": "In our tests on 28 metals, its plasma frequencies missed the measured ones by 13% in the median and were mostly too high, most of all in the magnets Fe and FeSn, at 1.7 and 2.6 times the measured."}, "notes": ["BoltzTraP2 interpolated the bands from 1143 irreducible k-points. The sums over the Fermi surface are at 300 K, without spin–orbit coupling. The plasma frequency is Drude's, unscreened. All electrons are taken to have one mean free path λ, which isn't calculated. Correlations that make electrons heavier are left out."], "structure": {"cell": {"a": 3.997, "c": 20.023}, "sites": [["Zr", "1a", 0, 0, 0], ["Pd", "1c", 0.5, 0.5, 0], ["Pd", "2e", 0, 0.5, 0.5], ["Pd", "2h", 0.5, 0.5, 0.1984], ["Pd", "2h", 0.5, 0.5, 0.4], ["Pd", "4i", 0, 0.5, 0.0984], ["Pd", "4i", 0, 0.5, 0.2998], ["In", "2g", 0, 0, 0.2015], ["In", "2g", 0, 0, 0.4]], "relaxed_in": "r²SCAN", "starting_structure": "a calculated one from the Alexandria database"}, "values": {"plasma_frequency_eV": 3.5, "rms_fermi_velocity_1e5_m_per_s": 3.48, "resistivity_times_mean_free_path_1e-16_ohm_m2": 16.6, "lowest_plasma_frequency_eV": 2.14, "highest_plasma_frequency_eV": 4.01, "resistivity_times_mean_free_path_along_best_axis_1e-16_ohm_m2": 13.4, "resistivity_times_mean_free_path_along_worst_axis_1e-16_ohm_m2": 32.5}, "ground_state": {"method": "r²SCAN", "program": "dft", "energy_above_hull_meV_per_atom": 19, "magnetic_order": "none"}, "notes_on_the_results": {"notes": ["The plasma frequency is 4.01 eV in the ab plane and 2.14 along c, with a root mean square of 3.50. On their own k-mesh, these sums have 0.62 states per eV and atom at the Fermi level.", "The resistivity times λ is 13.4 × 10⁻¹⁶ Ω m² in the ab plane and 32.5 along c, with a harmonic mean of 16.6."]}, "run_times": {"this_property": ["r²SCAN single point with band energies, 11 runs (20 atoms, 144 k-points): from 12 s (bands at 40 k-points) to 1.8 min (bands at 320 k-points) on 16 vCPUs, summing to 11 min.", "BoltzTraP2, band interpolation and Boltzmann transport, 5 runs (20 atoms, 14 bands): from 4 s (40 irreducible k-points) to 13 s (1,143 irreducible k-points) on 4 vCPUs (AMD EPYC), summing to 32 s.", "Together these used 2.9 vCPU-hours."]}}